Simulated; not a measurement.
{"series": "on α-cristobalite SiO₂(101) with 4.9 single silanols per nm²: first MnCp₂ binds at O–H and loses Cp as CpH; and in this step HY replaces the grafted group's Cp with Y, releasing CpH", "what_changes": "the molecule HY", "about": "These values are gathered from the members' own records, and the series may have further members that aren't given here. A pair of members is compared in the methods that have both. The methods disagree on it if two put it in opposite orders, each by more than any stated margin, and it's otherwise too close to tell if one is within that margin. Signs are counted likewise. A percentage is null where the mean size is within the margin. Agreement between methods doesn't show that they're right.", "quantities": [{"quantity": "the barrier from the lowest earlier minimum on the surface to the saddle, in eV", "methods_and_checks": ["Plane-wave PAW DFT on slabs in the DFT code, with no zero-point terms. A learned potential proposed the structures, r²SCAN+rVV10 converged them, and any other method is a single point on those. This sort of step missed our check against measurements. Against 4 measured apparent activation energies, of silanes with silica's OH and of water with Al–CH₃, with zero-point terms added, r²SCAN+rVV10 was off by 0.27 eV on average (31% of their mean size), and too low in 2. On the same structures the error was 0.26 eV (30%) in HSE06-D3(BJ), 0.28 eV (33%) in rev-vdW-DF2, 0.48 eV (56%) in RPBE. Of 5 differences over 0.3 eV between those cases, r²SCAN+rVV10 had the right sign in 3, and was off by 0.45 eV (55%) on average. One reference was measured in supercritical CO₂, and one is our slope through two measured rates. No barrier of a metal precursor, or on a nitride, was checked. As a rough test of energies, one molecule's ligand exchanges in r²SCAN+rVV10 released this share of a whole cycle's measured heat, which includes the film's condensation: 72% for Al₂O₃. RPBE has no dispersion term, so can put a state that dispersion binds, as it does a large adsorbed molecule, far too high. The methods' agreement is therefore also counted without it."], "members": [{"member": "HCOOH", "note": "Its own record lists a doubt.", "r²SCAN+rVV10": 0.41, "HSE06-D3(BJ)": 0.47, "rev-vdW-DF2": 0.35, "RPBE": 0.19, "ωB97M-V": 0.62}, {"member": "H₂", "note": "Its own record lists a doubt.", "r²SCAN+rVV10": 1.09, "HSE06-D3(BJ)": 1.1, "rev-vdW-DF2": 1.07, "RPBE": 1.01, "ωB97M-V": 1.34}, {"member": "H₂O", "note": "Its own record lists a doubt.", "r²SCAN+rVV10": 0.62, "HSE06-D3(BJ)": 0.76, "rev-vdW-DF2": 0.58, "RPBE": 0.52, "ωB97M-V": 0.86}, {"member": "H₂S", "r²SCAN+rVV10": 0.37, "HSE06-D3(BJ)": 0.37, "rev-vdW-DF2": 0.34, "RPBE": 0.12, "ωB97M-V": 0.68}, {"member": "NH₃", "r²SCAN+rVV10": 1.31, "HSE06-D3(BJ)": 1.38, "rev-vdW-DF2": 1.22, "RPBE": 1.09, "ωB97M-V": 1.59}, {"member": "N₂H₄", "note": "Its own record lists a doubt.", "r²SCAN+rVV10": 1.04, "HSE06-D3(BJ)": 1.1, "rev-vdW-DF2": 0.91, "RPBE": 0.83, "ωB97M-V": 1.36}], "agreement": {"margin": 0.03, "all methods but RPBE": {"on_each_member's_sign": {"agree": 6, "disagree": 0}, "on_each_pair's_order": {"agree": 13, "disagree": 1, "too_close_to_tell": 1}}, "all methods": {"on_each_member's_sign": {"agree": 6, "disagree": 0}, "on_each_pair's_order": {"agree": 13, "disagree": 1, "too_close_to_tell": 1}}, "HSE06-D3(BJ) against r²SCAN+rVV10": {"on_each_member's_sign": {"agree": 6, "disagree": 0}, "on_each_pair's_order": {"agree": 14, "disagree": 0, "too_close_to_tell": 1}, "mean_difference": 0.0567, "mean_absolute_difference_as_percent_of_the_mean_size": 7.0, "mean_absolute_difference_in_changes_between_members_as_percent_of_their_mean_size": 12.3}, "rev-vdW-DF2 against r²SCAN+rVV10": {"on_each_member's_sign": {"agree": 6, "disagree": 0}, "on_each_pair's_order": {"agree": 14, "disagree": 0, "too_close_to_tell": 1}, "mean_difference": -0.0617, "mean_absolute_difference_as_percent_of_the_mean_size": 7.6, "mean_absolute_difference_in_changes_between_members_as_percent_of_their_mean_size": 10.5}, "ωB97M-V against r²SCAN+rVV10": {"on_each_member's_sign": {"agree": 6, "disagree": 0}, "on_each_pair's_order": {"agree": 13, "disagree": 1, "too_close_to_tell": 1}, "mean_difference": 0.268, "mean_absolute_difference_as_percent_of_the_mean_size": 33.3, "mean_absolute_difference_in_changes_between_members_as_percent_of_their_mean_size": 11.0}, "RPBE against r²SCAN+rVV10": {"on_each_member's_sign": {"agree": 6, "disagree": 0}, "on_each_pair's_order": {"agree": 15, "disagree": 0}, "mean_difference": -0.18, "mean_absolute_difference_as_percent_of_the_mean_size": 22.3, "mean_absolute_difference_in_changes_between_members_as_percent_of_their_mean_size": 17.0}}}, {"quantity": "the largest rise on the whole way from the reactants to the products, any desorption included, in eV", "methods_and_checks": ["Plane-wave PAW DFT on slabs in the DFT code, with no zero-point terms. A learned potential proposed the structures, r²SCAN+rVV10 converged them, and any other method is a single point on those. This sort of step missed our check against measurements. Against 4 measured apparent activation energies, of silanes with silica's OH and of water with Al–CH₃, with zero-point terms added, r²SCAN+rVV10 was off by 0.27 eV on average (31% of their mean size), and too low in 2. On the same structures the error was 0.26 eV (30%) in HSE06-D3(BJ), 0.28 eV (33%) in rev-vdW-DF2, 0.48 eV (56%) in RPBE. Of 5 differences over 0.3 eV between those cases, r²SCAN+rVV10 had the right sign in 3, and was off by 0.45 eV (55%) on average. One reference was measured in supercritical CO₂, and one is our slope through two measured rates. No barrier of a metal precursor, or on a nitride, was checked. As a rough test of energies, one molecule's ligand exchanges in r²SCAN+rVV10 released this share of a whole cycle's measured heat, which includes the film's condensation: 72% for Al₂O₃. RPBE has no dispersion term, so can put a state that dispersion binds, as it does a large adsorbed molecule, far too high. The methods' agreement is therefore also counted without it."], "members": [{"member": "HCOOH", "note": "Its own record lists a doubt.", "r²SCAN+rVV10": 0.73, "HSE06-D3(BJ)": 0.65, "rev-vdW-DF2": 0.61, "RPBE": 0.19, "ωB97M-V": 0.7}, {"member": "H₂", "note": "Its own record lists a doubt.", "r²SCAN+rVV10": 1.27, "HSE06-D3(BJ)": 1.2, "rev-vdW-DF2": 1.17, "RPBE": 1.09, "ωB97M-V": 1.34}, {"member": "H₂O", "note": "Its own record lists a doubt.", "r²SCAN+rVV10": 0.92, "HSE06-D3(BJ)": 0.97, "rev-vdW-DF2": 0.75, "RPBE": 0.52, "ωB97M-V": 0.95}, {"member": "H₂S", "r²SCAN+rVV10": 0.82, "HSE06-D3(BJ)": 0.77, "rev-vdW-DF2": 0.73, "RPBE": 0.19, "ωB97M-V": 0.81}, {"member": "NH₃", "r²SCAN+rVV10": 1.5, "HSE06-D3(BJ)": 1.49, "rev-vdW-DF2": 1.29, "RPBE": 1.09, "ωB97M-V": 1.62}, {"member": "N₂H₄", "note": "Other bonds changed too, so its value isn't this step's."}], "agreement": {"margin": 0.03, "all methods but RPBE": {"on_each_member's_sign": {"agree": 5, "disagree": 0}, "on_each_pair's_order": {"agree": 9, "disagree": 0, "too_close_to_tell": 1}}, "all methods": {"on_each_member's_sign": {"agree": 5, "disagree": 0}, "on_each_pair's_order": {"agree": 7, "disagree": 0, "too_close_to_tell": 3}}, "HSE06-D3(BJ) against r²SCAN+rVV10": {"on_each_member's_sign": {"agree": 5, "disagree": 0}, "on_each_pair's_order": {"agree": 10, "disagree": 0}, "mean_difference": -0.032, "mean_absolute_difference_as_percent_of_the_mean_size": 5.0, "mean_absolute_difference_in_changes_between_members_as_percent_of_their_mean_size": 16.1}, "rev-vdW-DF2 against r²SCAN+rVV10": {"on_each_member's_sign": {"agree": 5, "disagree": 0}, "on_each_pair's_order": {"agree": 9, "disagree": 0, "too_close_to_tell": 1}, "mean_difference": -0.138, "mean_absolute_difference_as_percent_of_the_mean_size": 13.2, "mean_absolute_difference_in_changes_between_members_as_percent_of_their_mean_size": 15.6}, "ωB97M-V against r²SCAN+rVV10": {"on_each_member's_sign": {"agree": 5, "disagree": 0}, "on_each_pair's_order": {"agree": 10, "disagree": 0}, "mean_difference": 0.036, "mean_absolute_difference_as_percent_of_the_mean_size": 5.0, "mean_absolute_difference_in_changes_between_members_as_percent_of_their_mean_size": 19.1}, "RPBE against r²SCAN+rVV10": {"on_each_member's_sign": {"agree": 5, "disagree": 0}, "on_each_pair's_order": {"agree": 8, "disagree": 0, "too_close_to_tell": 2}, "mean_difference": -0.432, "mean_absolute_difference_as_percent_of_the_mean_size": 41.2, "mean_absolute_difference_in_changes_between_members_as_percent_of_their_mean_size": 52.3}}}, {"quantity": "the saddle's energy from the gas, in eV", "methods_and_checks": ["Plane-wave PAW DFT on slabs in the DFT code, with no zero-point terms. A learned potential proposed the structures, r²SCAN+rVV10 converged them, and any other method is a single point on those. This sort of step missed our check against measurements. Against 4 measured apparent activation energies, of silanes with silica's OH and of water with Al–CH₃, with zero-point terms added, r²SCAN+rVV10 was off by 0.27 eV on average (31% of their mean size), and too low in 2. On the same structures the error was 0.26 eV (30%) in HSE06-D3(BJ), 0.28 eV (33%) in rev-vdW-DF2, 0.48 eV (56%) in RPBE. Of 5 differences over 0.3 eV between those cases, r²SCAN+rVV10 had the right sign in 3, and was off by 0.45 eV (55%) on average. One reference was measured in supercritical CO₂, and one is our slope through two measured rates. No barrier of a metal precursor, or on a nitride, was checked. As a rough test of energies, one molecule's ligand exchanges in r²SCAN+rVV10 released this share of a whole cycle's measured heat, which includes the film's condensation: 72% for Al₂O₃. RPBE has no dispersion term, so can put a state that dispersion binds, as it does a large adsorbed molecule, far too high. The methods' agreement is therefore also counted without it."], "members": [{"member": "HCOOH", "note": "Its own record lists a doubt.", "r²SCAN+rVV10": -0.64, "HSE06-D3(BJ)": -0.5, "rev-vdW-DF2": -0.55, "RPBE": -0.04, "ωB97M-V": -0.35}, {"member": "H₂", "note": "Its own record lists a doubt.", "r²SCAN+rVV10": 1.02, "HSE06-D3(BJ)": 1.02, "rev-vdW-DF2": 1.01, "RPBE": 1.09, "ωB97M-V": 1.25}, {"member": "H₂O", "note": "Its own record lists a doubt.", "r²SCAN+rVV10": -0.15, "HSE06-D3(BJ)": -0.01, "rev-vdW-DF2": -0.09, "RPBE": 0.23, "ωB97M-V": 0.11}, {"member": "H₂S", "r²SCAN+rVV10": -0.15, "HSE06-D3(BJ)": -0.14, "rev-vdW-DF2": -0.11, "RPBE": 0.19, "ωB97M-V": 0.15}, {"member": "NH₃", "r²SCAN+rVV10": 0.31, "HSE06-D3(BJ)": 0.39, "rev-vdW-DF2": 0.34, "RPBE": 0.71, "ωB97M-V": 0.56}, {"member": "N₂H₄", "note": "Its own record lists a doubt.", "r²SCAN+rVV10": -0.04, "HSE06-D3(BJ)": 0.06, "rev-vdW-DF2": -0.03, "RPBE": 0.55, "ωB97M-V": 0.29}], "agreement": {"margin": 0.03, "all methods but RPBE": {"on_each_member's_sign": {"agree": 3, "disagree": 3}, "on_each_pair's_order": {"agree": 14, "disagree": 1}}, "all methods": {"on_each_member's_sign": {"agree": 3, "disagree": 3}, "on_each_pair's_order": {"agree": 14, "disagree": 1}}, "HSE06-D3(BJ) against r²SCAN+rVV10": {"on_each_member's_sign": {"agree": 4, "disagree": 1, "too_close_to_tell": 1}, "on_each_pair's_order": {"agree": 14, "disagree": 0, "too_close_to_tell": 1}, "mean_difference": 0.0783, "mean_absolute_difference_as_percent_of_the_mean_size": 20.3, "mean_absolute_difference_in_changes_between_members_as_percent_of_their_mean_size": 11.3}, "rev-vdW-DF2 against r²SCAN+rVV10": {"on_each_member's_sign": {"agree": 5, "disagree": 0, "too_close_to_tell": 1}, "on_each_pair's_order": {"agree": 14, "disagree": 0, "too_close_to_tell": 1}, "mean_difference": 0.0367, "mean_absolute_difference_as_percent_of_the_mean_size": 10.4, "mean_absolute_difference_in_changes_between_members_as_percent_of_their_mean_size": 6.7}, "ωB97M-V against r²SCAN+rVV10": {"on_each_member's_sign": {"agree": 3, "disagree": 3}, "on_each_pair's_order": {"agree": 14, "disagree": 0, "too_close_to_tell": 1}, "mean_difference": 0.277, "mean_absolute_difference_as_percent_of_the_mean_size": 71.9, "mean_absolute_difference_in_changes_between_members_as_percent_of_their_mean_size": 6.9}, "RPBE against r²SCAN+rVV10": {"on_each_member's_sign": {"agree": 3, "disagree": 3}, "on_each_pair's_order": {"agree": 14, "disagree": 0, "too_close_to_tell": 1}, "mean_difference": 0.397, "mean_absolute_difference_as_percent_of_the_mean_size": 103.0, "mean_absolute_difference_in_changes_between_members_as_percent_of_their_mean_size": 34.9}}}, {"quantity": "the adsorption energy, in eV", "methods_and_checks": ["Plane-wave PAW DFT on slabs in the DFT code, with no zero-point terms. A learned potential proposed the structures, r²SCAN+rVV10 converged them, and any other method is a single point on those. This sort of step missed our check against measurements. Against 4 measured apparent activation energies, of silanes with silica's OH and of water with Al–CH₃, with zero-point terms added, r²SCAN+rVV10 was off by 0.27 eV on average (31% of their mean size), and too low in 2. On the same structures the error was 0.26 eV (30%) in HSE06-D3(BJ), 0.28 eV (33%) in rev-vdW-DF2, 0.48 eV (56%) in RPBE. Of 5 differences over 0.3 eV between those cases, r²SCAN+rVV10 had the right sign in 3, and was off by 0.45 eV (55%) on average. One reference was measured in supercritical CO₂, and one is our slope through two measured rates. No barrier of a metal precursor, or on a nitride, was checked. As a rough test of energies, one molecule's ligand exchanges in r²SCAN+rVV10 released this share of a whole cycle's measured heat, which includes the film's condensation: 72% for Al₂O₃. RPBE has no dispersion term, so can put a state that dispersion binds, as it does a large adsorbed molecule, far too high. The methods' agreement is therefore also counted without it."], "members": [{"member": "HCOOH", "note": "Its own record lists a doubt.", "r²SCAN+rVV10": -1.05, "HSE06-D3(BJ)": -0.97, "rev-vdW-DF2": -0.9, "RPBE": -0.23, "ωB97M-V": -0.96}, {"member": "H₂", "note": "Its own record lists a doubt.", "r²SCAN+rVV10": -0.07, "HSE06-D3(BJ)": -0.08, "rev-vdW-DF2": -0.06, "RPBE": 0.08, "ωB97M-V": -0.09}, {"member": "H₂O", "note": "Its own record lists a doubt.", "r²SCAN+rVV10": -0.78, "HSE06-D3(BJ)": -0.77, "rev-vdW-DF2": -0.68, "RPBE": -0.28, "ωB97M-V": -0.75}, {"member": "H₂S", "r²SCAN+rVV10": -0.53, "HSE06-D3(BJ)": -0.51, "rev-vdW-DF2": -0.45, "RPBE": 0.06, "ωB97M-V": -0.53}, {"member": "NH₃", "r²SCAN+rVV10": -0.99, "HSE06-D3(BJ)": -0.98, "rev-vdW-DF2": -0.87, "RPBE": -0.38, "ωB97M-V": -1.03}, {"member": "N₂H₄", "note": "Its own record lists a doubt.", "r²SCAN+rVV10": -1.08, "HSE06-D3(BJ)": -1.04, "rev-vdW-DF2": -0.94, "RPBE": -0.28, "ωB97M-V": -1.07}], "agreement": {"margin": 0.03, "all methods but RPBE": {"on_each_member's_sign": {"agree": 6, "disagree": 0}, "on_each_pair's_order": {"agree": 13, "disagree": 1, "too_close_to_tell": 1}}, "all methods": {"on_each_member's_sign": {"agree": 4, "disagree": 2}, "on_each_pair's_order": {"agree": 9, "disagree": 3, "too_close_to_tell": 3}}, "HSE06-D3(BJ) against r²SCAN+rVV10": {"on_each_member's_sign": {"agree": 6, "disagree": 0}, "on_each_pair's_order": {"agree": 13, "disagree": 0, "too_close_to_tell": 2}, "mean_difference": 0.025, "mean_absolute_difference_as_percent_of_the_mean_size": 3.8, "mean_absolute_difference_in_changes_between_members_as_percent_of_their_mean_size": 8.1}, "rev-vdW-DF2 against r²SCAN+rVV10": {"on_each_member's_sign": {"agree": 6, "disagree": 0}, "on_each_pair's_order": {"agree": 13, "disagree": 0, "too_close_to_tell": 2}, "mean_difference": 0.1, "mean_absolute_difference_as_percent_of_the_mean_size": 13.3, "mean_absolute_difference_in_changes_between_members_as_percent_of_their_mean_size": 13.2}, "ωB97M-V against r²SCAN+rVV10": {"on_each_member's_sign": {"agree": 6, "disagree": 0}, "on_each_pair's_order": {"agree": 13, "disagree": 1, "too_close_to_tell": 1}, "mean_difference": 0.0117, "mean_absolute_difference_as_percent_of_the_mean_size": 4.2, "mean_absolute_difference_in_changes_between_members_as_percent_of_their_mean_size": 11.9}, "RPBE against r²SCAN+rVV10": {"on_each_member's_sign": {"agree": 4, "disagree": 2}, "on_each_pair's_order": {"agree": 9, "disagree": 3, "too_close_to_tell": 3}, "mean_difference": 0.578, "mean_absolute_difference_as_percent_of_the_mean_size": 77.1, "mean_absolute_difference_in_changes_between_members_as_percent_of_their_mean_size": 62.6}}}, {"quantity": "the reaction energy, in eV", "methods_and_checks": ["Plane-wave PAW DFT on slabs in the DFT code, with no zero-point terms. A learned potential proposed the structures, r²SCAN+rVV10 converged them, and any other method is a single point on those. This sort of step missed our check against measurements. Against 4 measured apparent activation energies, of silanes with silica's OH and of water with Al–CH₃, with zero-point terms added, r²SCAN+rVV10 was off by 0.27 eV on average (31% of their mean size), and too low in 2. On the same structures the error was 0.26 eV (30%) in HSE06-D3(BJ), 0.28 eV (33%) in rev-vdW-DF2, 0.48 eV (56%) in RPBE. Of 5 differences over 0.3 eV between those cases, r²SCAN+rVV10 had the right sign in 3, and was off by 0.45 eV (55%) on average. One reference was measured in supercritical CO₂, and one is our slope through two measured rates. No barrier of a metal precursor, or on a nitride, was checked. As a rough test of energies, one molecule's ligand exchanges in r²SCAN+rVV10 released this share of a whole cycle's measured heat, which includes the film's condensation: 72% for Al₂O₃. RPBE has no dispersion term, so can put a state that dispersion binds, as it does a large adsorbed molecule, far too high. The methods' agreement is therefore also counted without it."], "members": [{"member": "HCOOH", "note": "Its own record lists a doubt.", "r²SCAN+rVV10": -0.6, "HSE06-D3(BJ)": -0.57, "rev-vdW-DF2": -0.56, "RPBE": -0.62, "ωB97M-V": -0.55}, {"member": "H₂", "note": "Its own record lists a doubt.", "r²SCAN+rVV10": 1.2, "HSE06-D3(BJ)": 1.12, "rev-vdW-DF2": 1.11, "RPBE": 0.79, "ωB97M-V": 1.15}, {"member": "H₂O", "note": "Its own record lists a doubt.", "r²SCAN+rVV10": 0.01, "HSE06-D3(BJ)": 0.08, "rev-vdW-DF2": -0.05, "RPBE": -0.2, "ωB97M-V": 0.09}, {"member": "H₂S", "r²SCAN+rVV10": -0.1, "HSE06-D3(BJ)": -0.16, "rev-vdW-DF2": -0.14, "RPBE": -0.34, "ωB97M-V": -0.06}, {"member": "NH₃", "r²SCAN+rVV10": 0.51, "HSE06-D3(BJ)": 0.51, "rev-vdW-DF2": 0.42, "RPBE": 0.36, "ωB97M-V": 0.58}, {"member": "N₂H₄", "note": "Its own record lists a doubt.", "r²SCAN+rVV10": 0.95, "HSE06-D3(BJ)": 1.0, "rev-vdW-DF2": 0.78, "RPBE": 0.61, "ωB97M-V": 1.07}], "agreement": {"margin": 0.03, "all methods but RPBE": {"on_each_member's_sign": {"agree": 5, "disagree": 1}, "on_each_pair's_order": {"agree": 15, "disagree": 0}}, "all methods": {"on_each_member's_sign": {"agree": 5, "disagree": 1}, "on_each_pair's_order": {"agree": 15, "disagree": 0}}, "HSE06-D3(BJ) against r²SCAN+rVV10": {"on_each_member's_sign": {"agree": 5, "disagree": 0, "too_close_to_tell": 1}, "on_each_pair's_order": {"agree": 15, "disagree": 0}, "mean_difference": 0.00167, "mean_absolute_difference_as_percent_of_the_mean_size": 8.6, "mean_absolute_difference_in_changes_between_members_as_percent_of_their_mean_size": 8.8}, "rev-vdW-DF2 against r²SCAN+rVV10": {"on_each_member's_sign": {"agree": 5, "disagree": 0, "too_close_to_tell": 1}, "on_each_pair's_order": {"agree": 15, "disagree": 0}, "mean_difference": -0.0683, "mean_absolute_difference_as_percent_of_the_mean_size": 14.5, "mean_absolute_difference_in_changes_between_members_as_percent_of_their_mean_size": 9.7}, "ωB97M-V against r²SCAN+rVV10": {"on_each_member's_sign": {"agree": 5, "disagree": 0, "too_close_to_tell": 1}, "on_each_pair's_order": {"agree": 15, "disagree": 0}, "mean_difference": 0.0517, "mean_absolute_difference_as_percent_of_the_mean_size": 12.2, "mean_absolute_difference_in_changes_between_members_as_percent_of_their_mean_size": 7.8}, "RPBE against r²SCAN+rVV10": {"on_each_member's_sign": {"agree": 5, "disagree": 0, "too_close_to_tell": 1}, "on_each_pair's_order": {"agree": 15, "disagree": 0}, "mean_difference": -0.228, "mean_absolute_difference_as_percent_of_the_mean_size": 40.7, "mean_absolute_difference_in_changes_between_members_as_percent_of_their_mean_size": 20.2}}}]}